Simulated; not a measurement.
{"formula": "Ca2MgNpO6", "space_group": "P2_1/c", "property": "Bader charges", "method": {"name": "r²SCAN+U (U = 1 eV on Np), with Bader's analysis of the density", "program": "our DFT code", "known_error": "In our tests on over 100 crystals, our DFT code's and VASP's mean charges of an element differed by 0.01 e in the median, and by about 0.3 e at most, in perchlorates, where our DFT code's match a calculation with all the electrons."}, "notes": ["A Bader charge is not an oxidation state: in a salt it's usually smaller, and in an alloy it also counts how the atoms share the space.", "Our own script averages the atoms' charges, and gives any maximum of the density on a bond between two like atoms of a non-metal or metalloid to those atoms.", "The values leave out spin–orbit coupling.", "The remaining notes are on the crystal's structure and ground state.", "The ground state's moments on neptunium are the spins alone, without the orbital moments that spin–orbit coupling brings. The real moments on neptunium, and their order, may be quite different, or they may vanish.", "With spin–orbit coupling a gap in r²SCAN+U is usually too narrow, so it needn't be nearer the real one than the gap without.", "r²SCAN+U can choose the wrong magnetic order, or give one to a crystal that really has none."], "caution": "The crystal's structure or ground state is in some doubt; see the notes after the results.", "values": {"mean_charges_e": {"Ca": 1.6, "Mg": 1.76, "Np": 2.76, "O": -1.29}, "mean_basin_volumes_Å3": {"Ca": 11.8, "Mg": 4.7, "Np": 13.6, "O": 14.1}}, "structure": {"cell": {"a": 5.551, "b": 5.73, "c": 9.65, "beta": 124.46}, "sites": [["Ca", "4e", 0.2312, 0.0543, 0.747], ["Mg", "2a", 0, 0, 0], ["Np", "2d", 0.5, 0, 0.5], ["O", "4e", 0.1485, 0.1981, 0.4473], ["O", "4e", 0.2436, 0.7055, 0.4404], ["O", "4e", 0.36, 0.0409, 0.2527]], "relaxed_in": "r²SCAN+U (U = 1 eV on Np)", "starting_structure": "a calculated one from the Alexandria database"}, "ground_state": {"method": "r²SCAN+U", "program": "our DFT code", "energy_above_hull_meV_per_atom": 12, "magnetic_order": "ferromagnetic", "kind_of_order_is_decided_in_this_method": false}, "notes_on_the_results": {"notes": ["The remaining notes are on the crystal's structure and ground state.", "The magnetic order is undecided, since the lowest states are too close to rank with confidence."]}, "run_times": {"this_property": ["Our DFT code, r²SCAN+U single point with Bader charges (20 atoms, 160 k-points, spin-polarised): 51 s on 16 vCPUs (Intel Xeon)."]}}